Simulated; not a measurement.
{"formula": "Fe5Ge3", "space_group": "Cmcm", "property": "magnetic ground state among collinear orders", "method": {"name": "r²SCAN", "program": "dft", "known_error": "On metals of V to Ni other than oxides and halides in our tests, it told rightly whether a magnet has a net moment or is an antiferromagnet in 82 of 96, made strong magnets' net moments 14% too large on average, and gave moments to 13 of 22 that have no magnetic order. Its competing phases and elements may have used any of our builds. Put on one zero, their energies agreed within 0.13 meV per atom in nine of ten, but about one magnetic run in fifty ended in another state."}, "notes": ["The moments are spins alone, and a site's is that within a sphere whose radius is about 0.4 of its atom's shortest bond.", "A label such as Fe2 counts that element's sites, in the structure's order.", "r²SCAN puts the magnetic metals Cr, Fe and Co too low in energy beside many of their compounds, so one that has been made can seem unstable, most of all where that element is among its competing phases.", "Plain r²SCAN's moments in the antiferromagnetic metals that we tested were about right where the measured ones are large, but 1 to 2 μB too high where those are about 2 μB or less. Plain r²SCAN also gives moments, small or large, to many metals that have no magnetic order."], "caution": "Some of these results are doubtful; see the notes after them.", "values": {"magnetic_order": "antiferromagnetic", "kind_of_order_is_decided_in_this_method": false, "net_moment_μB_per_formula_unit": 0.0, "site_moments_μB": {"Fe2": [2.04, -2.04], "Fe3": [2.82, -2.82], "Fe1": [2.45, -2.45], "Ge1": [0.09, -0.09]}, "list_of_orders": [{"order": "spins opposed in none of the Fe–Fe pairs at 2.40 Å, none at 2.55 Å, none at 2.81 Å and half at 3.13 Å", "energy_meV_per_magnetic_atom": -1.6}, {"order": "parallel spins", "energy_meV_per_magnetic_atom": 0}, {"order": "the ground state's order (spins opposed in none of the Fe–Fe pairs at 2.40 Å, none at 2.55 Å, none at 2.81 Å and 1/3 at 3.13 Å)", "energy_meV_per_magnetic_atom": 2.4}, {"order": "spins opposed in none of the Fe–Fe pairs at 2.40 Å, none at 2.55 Å, none at 2.81 Å and all at 3.13 Å", "energy_meV_per_magnetic_atom": 40}, {"order": "spins opposed in all of the Fe–Fe pairs at 2.40 Å, none at 2.55 Å, none at 2.81 Å and half at 3.13 Å", "energy_meV_per_magnetic_atom": 123}]}, "measured": ["Measured on Fe5Ge3 (B8_2, P63/mmc): saturation moment per atom 1 μB (0 K)."], "structure": {"cell": {"a": 11.969, "b": 7.127, "c": 4.799}, "sites": [["Fe", "4c", 0, 0.2392, 0.25], ["Fe", "8e", 0.3293, 0, 0], ["Fe", "8g", 0.1004, 0.8966, 0.25], ["Ge", "4c", 0, 0.5973, 0.25], ["Ge", "8g", 0.1979, 0.2016, 0.25]], "relaxed_in": "r²SCAN", "starting_structure": "a guess, made by putting other elements into another crystal's structure, and relaxing or resizing it with learned potentials"}, "ground_state": {"method": "r²SCAN", "program": "dft", "energy_above_hull_meV_per_atom": 120}, "notes_on_the_results": {"notes": ["By their coarse meshes of k-points, the list's energies can be several meV off.", "The crystal's relaxation began in space group P6_3/mcm with 16 atoms in the primitive cell, and didn't keep that symmetry.", "Another structure of this formula, one built by analogy with a form of Ni₅Ge₃, in space group C2/c, lies 60 meV per atom below the crystal.", "The magnetic order is undecided, since the lowest states are too close to rank with confidence. One of them has a net moment of 7.5 μB per formula unit, and the values are for another. Spins are parallel out to 3.01 Å, and opposed in all of the Fe2–Fe3 pairs at 3.08 Å and in none at 3.18 Å.", "This is the lowest state found from 18 collinear starts. The list's distances and energies, per Fe, are from rougher runs with fewer k-points, on the structure to which parallel spins first relaxed. With the two compared states relaxed and with the full k-points, this state lies 24 meV per Fe below parallel spins. The order that is lowest in the list ends 1.7 meV per Fe above this one. The list leaves out further states, from +85 up.", "This order ends lower than in the list, after a relaxation that strains the crystal by up to 2.0% and shifts atoms by up to 0.22 Å.", "Parallel spins gain 13.1 meV per Fe by a distortion that changes the crystal's symmetry, to which an opposed order led, and the comparison allows for that."]}}